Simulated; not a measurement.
{"series": "CH3CH2OH* → CH3CHOH* + H* on Ru(0001)", "what_changes": "the layer that covers the face", "about": "These values are gathered from the members' own records, and the series may have further members that aren't given here. A pair of members is compared in the methods that have both. The methods disagree on it if two put it in opposite orders, each by more than any stated margin, and it's otherwise too close to tell if one is within that margin. Signs are counted likewise. A percentage is null where the mean size is within the margin. Agreement between methods doesn't show that they're right.", "quantities": [{"quantity": "the top above the free molecule, in eV", "methods_and_checks": ["Plane-wave PAW DFT. rev-vdW-DF2 made the structures and vibrations, from starts that learned potentials proposed, and r²SCAN+rVV10, optB88-vdW and RPBE are single points on those structures. optB88-vdW is close kin to rev-vdW-DF2, so their agreement shows little. RPBE has no dispersion, so it binds large fragments too weakly, to the slab and to each other. A star marks what is adsorbed. Energies are electronic, with no zero-point energy unless they say so. PET-MAD ran with D3 dispersion. A covered cell keeps its whole layer, and no barrier to getting through that is counted. Against 15 barriers of small molecules on Ru, Rh, Ir and NiAl, derived from measurements (three are those of functionals that match molecular beams, one of them RPBE), the mean absolute error was 0.41 eV (46% of the mean size) in rev-vdW-DF2, 0.50 (55%) in r²SCAN+rVV10, 0.35 (39%) in optB88-vdW and 0.16 (18%) in RPBE. On average rev-vdW-DF2 put the 7 from the gas 0.56 eV (77%) too low, the 5 splittings on the surface 0.29 eV (31%) too low and the 3 recombinations 0.28 eV (22%) too high. In rev-vdW-DF2, 29 differences between them of over 0.2 eV (0.87 on average) were 58% off, and 86% had the right sign. So rev-vdW-DF2 missed our pass mark (0.2 eV and 25%, with differences under 50% off and 85% right in sign). RPBE met it. Trends between faces are barely tested. No measured case had a halogen, a precursor or a large ligand, or was on Mo or a silicide. That check is of clean faces. Among spectators only two values were checked, water's binding among O on Ru and CO's barrier to burning among O on Rh (with 0.44 of a layer, against the measured 0.5), and the mean absolute error was 0.18 eV (20% of the mean size) in rev-vdW-DF2, 0.33 (37%) in r²SCAN+rVV10, 0.18 (21%) in optB88-vdW and 0.27 (30%) in RPBE. These are too few for a pass."], "members": [{"member": "none", "rev-vdW-DF2": -0.2, "r²SCAN+rVV10": -0.39, "optB88-vdW": -0.12, "RPBE": 0.8}, {"member": "cymene*, 1 in the cell, or 0.6 a nm² (cymene is p-cymene, C10H14)", "note": "Its own record lists doubts.", "rev-vdW-DF2": -0.1, "r²SCAN+rVV10": -0.27, "optB88-vdW": -0.05, "RPBE": 0.92}, {"member": "PhEt*, 2 in the cell, or 1.3 a nm² (PhEt is ethylbenzene, C8H10)", "note": "Its own record lists doubts.", "rev-vdW-DF2": 0.09, "r²SCAN+rVV10": -0.08, "optB88-vdW": 0.13, "RPBE": 1.42}, {"member": "cod*, 2 in the cell, or 1.3 a nm² (cod is 1,5-cyclooctadiene, C8H12)", "note": "Its own record lists doubts.", "rev-vdW-DF2": 0.08, "r²SCAN+rVV10": -0.04, "optB88-vdW": 0.2, "RPBE": 1.11}, {"member": "dmbd*, 2 in the cell, or 1.3 a nm² (dmbd is 2,3-dimethylbutadiene, C6H10)", "note": "Its own record lists doubts.", "rev-vdW-DF2": 0.0, "r²SCAN+rVV10": -0.14, "optB88-vdW": 0.04, "RPBE": 1.03}, {"member": "dmpd*, 2 in the cell, or 1.3 a nm² (dmpd is 2,4-dimethylpentadienyl, C7H11)", "note": "Its own record lists doubts.", "rev-vdW-DF2": -0.02, "r²SCAN+rVV10": -0.17, "RPBE": 1.02}, {"member": "hfac*, 2 in the cell, or 1.3 a nm² (hfac is hexafluoroacetylacetonate, C5HO2F6)", "note": "Its own record lists doubts.", "rev-vdW-DF2": -0.49, "r²SCAN+rVV10": -0.66, "optB88-vdW": -0.45, "RPBE": 0.71}, {"member": "(Cp)*, 3 in the cell, or 1.9 a nm² (Cp is cyclopentadienyl, C5H5)", "note": "Its own record lists doubts.", "r²SCAN+rVV10": -0.13, "optB88-vdW": 0.08, "RPBE": 1.22}, {"member": "(EtCp)*, 3 in the cell, or 1.9 a nm² (EtCp is ethylcyclopentadienyl, C7H9)", "rev-vdW-DF2": 0.33, "r²SCAN+rVV10": 0.17, "optB88-vdW": 0.32, "RPBE": 1.77}, {"member": "(MeCp)*, 3 in the cell, or 1.9 a nm² (MeCp is methylcyclopentadienyl, C6H7)", "note": "Its own record lists doubts.", "rev-vdW-DF2": 0.15, "optB88-vdW": 0.17, "RPBE": 1.18}, {"member": "chd*, 3 in the cell, or 1.9 a nm² (chd is 1,3-cyclohexadiene, C6H8)", "note": "Its own record lists doubts.", "rev-vdW-DF2": 0.05, "r²SCAN+rVV10": 0.05, "optB88-vdW": 0.02, "RPBE": 1.19}, {"member": "CH2CHCHCH2*, 2 in the cell, or 2.0 a nm²", "note": "Its own record lists doubts.", "rev-vdW-DF2": 0.1, "r²SCAN+rVV10": -0.04, "optB88-vdW": 0.11, "RPBE": 1.18}, {"member": "acac*, 4 in the cell, or 2.5 a nm² (acac is acetylacetonate, C5H7O2)", "note": "Its own record lists doubts.", "rev-vdW-DF2": 0.01, "r²SCAN+rVV10": -0.21, "optB88-vdW": -0.1, "RPBE": 1.15}, {"member": "CH2CHCH2*, 3 in the cell, or 2.9 a nm²", "note": "Its own record lists doubts.", "rev-vdW-DF2": 0.24, "r²SCAN+rVV10": 0.06, "optB88-vdW": 0.25, "RPBE": 1.48}, {"member": "PF3*, 3 in the cell, or 2.9 a nm²", "note": "Its own record lists doubts.", "rev-vdW-DF2": -0.32, "r²SCAN+rVV10": -0.45, "optB88-vdW": -0.3, "RPBE": 0.82}, {"member": "tmm*, 3 in the cell, or 2.9 a nm² (tmm is trimethylenemethane, C4H6)", "rev-vdW-DF2": 1.0, "r²SCAN+rVV10": 0.76, "optB88-vdW": 1.14, "RPBE": 2.68}, {"member": "Me-amd*, 5 in the cell, or 3.1 a nm² (Me-amd is N,N'-dimethylacetamidinate, C4H9N2)", "rev-vdW-DF2": 0.61, "r²SCAN+rVV10": 0.41, "optB88-vdW": 0.65, "RPBE": 2.43}, {"member": "C2H5*, 5 in the cell, or 4.9 a nm²", "note": "Its own record lists doubts. ", "rev-vdW-DF2": 0.51, "r²SCAN+rVV10": 0.33, "optB88-vdW": 0.43, "RPBE": 1.88}, {"member": "CH3*, 6 in the cell, or 5.9 a nm²", "rev-vdW-DF2": 0.34, "r²SCAN+rVV10": 0.22, "optB88-vdW": 0.27, "RPBE": 1.47}, {"member": "Cl*, 6 in the cell, or 5.9 a nm²", "note": "Its own record lists doubts.", "rev-vdW-DF2": -0.05, "r²SCAN+rVV10": -0.19, "optB88-vdW": -0.08, "RPBE": 1.1}, {"member": "CO*, 10 in the cell, or 9.8 a nm²", "note": "Its own record lists doubts.", "rev-vdW-DF2": 0.26, "r²SCAN+rVV10": 0.06, "optB88-vdW": 0.32, "RPBE": 1.96}, {"member": "O*, 10 in the cell, or 9.8 a nm²", "note": "Its own record lists doubts.", "r²SCAN+rVV10": -0.15, "optB88-vdW": 0.05, "RPBE": 1.17}, {"member": "F*, 12 in the cell, or 11.8 a nm²", "note": "Its own record lists doubts.", "rev-vdW-DF2": 0.23, "r²SCAN+rVV10": -0.04, "optB88-vdW": 0.27, "RPBE": 1.74}]}]}